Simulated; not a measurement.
{"material": "amorphous SiO₂/largely crystalline HfO₂ with an oxide layer of 50% B and 50% Sr", "family": "dipole layers between amorphous silica and largely crystalline hafnia", "design": {"dopant": "B", "codopant": "Sr", "share": 50}, "added_cations_1e14_per_cm2": {"B": 3.63, "Sr": 3.63}, "method": "Learned potentials made this structure. NEP89 quenched the two films, and PET-MAD relaxed them, and then, with every mass set to 25 u, melted the middle of the stack at 5000 K, held it at 3200 K for 4.5 ps, cooled it to 1400 K in 9 ps and then to 100 K, and relaxed it. r²SCAN at 500 eV (PAW, Γ point, dipole correction) then relaxed it for up to 12 steps, towards 0.12 eV/Å. Atoms tagged 0 stayed where the potentials put them, and those tagged 2 moved as one body. The undoped stacks' and crystalline oxides' values were calculated beforehand in the DFT code, with the same PAW files. A threshold shift is the vacuum step of a blank, which is the same stack with a layer of HfO₂, less this stack's.", "check_against_measurements": "This method missed its check: for six elements, differences between mean shifts were 0.32 V off, where 0.25 was allowed and predicting no change gives 0.44. That supports a large change's direction, and not its size. The other quantities are unchecked. No measured shift was compared for B. Measured with Sr alone, in other stacks: the most negative of five caps of unknown dose (Kirsch et al., Applied Physics Letters, 2008), whose shifts were 0.25 to 0.6 V in size (Sivasubramani et al., VLSI Symposium 2007).", "limits": "There is no silicon channel, gate metal or fixed charge, and the layer was put at the interface by hand. The potentials have no explicit long-range electrostatics. PET-MAD's energies favour large dipoles more than r²SCAN's do, so it probably exaggerates differences between layers. The slab's free faces can set its gap. The melt's height is fixed by an assumed volume for each oxide, which the added thickness mostly repeats.", "note": "This is one small glass. Its step scatters from glass to glass by 0.6 to 1.2 V, depending on the layer, so only the mean of many is a prediction. A state's shares are as the DFT code divides it among the atoms, and another division would give other shares.", "zero_of_the_shifts": "The blank only adds HfO₂ to HfO₂, which should shift nothing, yet its vacuum step lies 0.26 ± 0.05 V from that of the stack with no layer, for an unknown cause. So the zero of these shifts is unsure by about that much, and those from the blank were mostly more negative than the measured ones.", "threshold_shift_of_all_cells_V": {"mean": -0.779, "standard_error": 0.09, "cells": 127, "mean_from_the_stack_with_no_layer": -0.516}, "r2SCAN": {"vacuum_step_hafnia_less_silica_eV": 0.182, "slab_gap_eV": 3.358, "highest_filled_state_shares": {"Si": 0.0, "O": 0.95, "Hf": 0.05, "Sr": 0.0, "B": 0.0}, "lowest_empty_state_shares": {"Si": 0.4, "O": 0.57, "Hf": 0.01, "Sr": 0.02, "B": 0.0}, "threshold_shift_V": -1.661, "largest_force_left_eV_per_angstrom": 0.087, "dopants": {"B": {"effective_coordination_number": 2.97, "oxygen_bond_angstrom": 1.373, "share_of_its_oxygens_on_Si": 0.08, "share_of_its_oxygens_on_Hf": 0.83}, "Sr": {"effective_coordination_number": 5.74, "oxygen_bond_angstrom": 2.585, "share_of_its_oxygens_on_Si": 0.54, "share_of_its_oxygens_on_Hf": 0.58}}, "Si_O_Si_bridges": 43, "oxygens_on_one_Si": 10, "O_O_bonds": 0}, "structure_from_the_learned_potentials": {"cell_angstrom": [10.5, 10.5, 29.0], "elements": "Si O Si O O O O O O Si O O Si O O O Si O O O Si O O O Si O O O O O Si O Si Si Si Si Si Si O O O O O Si Si O O O Si O O Si O Si Si O O Si O Si O O O O Si O O O O O Si O O Hf O O O O O O O O Hf Hf O Hf O O Hf O O O O O O O O O Hf Hf Hf Hf Hf Hf Hf O Hf O O O O O Hf Hf Hf Hf O O O Hf O O O Hf O O O Hf O O O O O Hf Hf O O O O Hf O Hf O O Sr B Sr B O O Sr O O B O O Sr B O O O O", "tags": "001010011000010001111111000001010000111000110110110101100110010001101110211221221112112121212112221212111221111211212211222211222212122112121221111111111111111111", "positions_angstrom": [[4.132, 8.754, 6.0], [2.688, 8.373, 5.299], [1.687, 9.927, 11.756], [7.721, 10.191, 6.362], [1.011, 10.188, 13.143], [3.812, 10.216, 6.608], [1.936, 1.716, 6.119], [4.089, 2.799, 10.307], [4.774, 10.465, 15.436], [5.612, 3.394, 6.712], [0.353, 2.418, 8.209], [10.269, 0.332, 6.715], [8.254, 7.881, 8.536], [9.371, 2.732, 10.415], [8.756, 3.938, 7.971], [3.432, 5.638, 8.419], [9.342, 2.672, 8.802], [5.522, 9.952, 13.0], [3.161, 9.197, 12.025], [6.648, 3.356, 10.712], [4.675, 9.512, 11.617], [5.278, 5.409, 10.203], [8.058, 2.657, 12.766], [1.135, 6.513, 9.846], [0.407, 1.832, 6.67], [3.043, 1.366, 8.388], [9.001, 9.326, 8.519], [4.945, 4.82, 6.289], [0.233, 7.231, 5.62], [0.722, 8.912, 10.812], [9.237, 6.753, 6.059], [3.581, 7.513, 10.053], [8.638, 3.799, 6.344], [2.546, 6.866, 9.044], [3.883, 5.871, 6.864], [1.753, 7.31, 6.146], [0.04, 7.45, 10.601], [7.182, 3.891, 12.139], [4.659, 0.185, 10.467], [9.83, 2.774, 5.843], [2.514, 5.866, 5.968], [5.71, 3.415, 8.317], [0.116, 2.35, 12.688], [0.9, 3.464, 13.543], [7.04, 8.724, 6.143], [8.218, 5.136, 12.007], [2.155, 0.757, 10.82], [8.46, 1.379, 8.324], [5.347, 3.777, 9.852], [8.878, 0.401, 11.793], [4.424, 7.41, 6.889], [9.338, 5.816, 12.974], [5.634, 8.903, 5.338], [4.666, 6.72, 10.993], [9.278, 1.915, 11.857], [9.16, 6.843, 7.682], [8.917, 5.226, 5.631], [3.461, 1.283, 9.984], [8.878, 7.502, 10.078], [3.354, 1.25, 6.82], [6.888, 8.104, 7.664], [10.248, 6.811, 12.069], [7.098, 3.296, 6.047], [4.581, 2.198, 6.308], [8.854, 0.055, 7.474], [2.256, 3.948, 12.843], [5.97, 4.112, 13.161], [1.863, 7.658, 7.766], [4.122, 6.167, 12.372], [5.584, 8.124, 11.256], [5.384, 9.235, 14.528], [8.114, 7.74, 5.396], [9.068, 1.625, 23.647], [6.24, 1.664, 18.483], [7.685, 1.747, 19.946], [6.259, 1.623, 23.697], [9.068, 5.127, 23.645], [1.074, 10.268, 18.934], [1.329, 3.374, 21.886], [3.824, 8.624, 23.648], [2.935, 8.511, 20.079], [10.176, 4.245, 18.662], [3.492, 7.07, 16.19], [10.363, 10.372, 23.274], [7.865, 8.793, 19.961], [3.438, 3.522, 19.405], [3.819, 1.63, 23.643], [2.422, 5.258, 20.066], [7.696, 1.624, 22.174], [5.044, 0.292, 19.068], [3.86, 6.873, 21.688], [2.224, 3.955, 17.837], [9.074, 8.626, 23.648], [9.069, 10.262, 17.693], [3.284, 5.242, 15.331], [3.816, 5.127, 23.649], [6.258, 5.123, 23.698], [3.854, 3.381, 21.688], [3.981, 4.574, 13.591], [5.113, 6.874, 23.274], [8.002, 7.418, 15.87], [2.447, 5.125, 22.172], [6.611, 5.567, 18.146], [0.929, 5.885, 18.608], [4.015, 6.798, 19.58], [6.579, 3.374, 21.884], [10.366, 6.874, 23.27], [4.319, 2.904, 14.768], [7.096, 0.864, 16.903], [4.554, 2.727, 17.824], [2.852, 0.968, 16.445], [9.105, 3.373, 21.69], [3.018, 3.001, 16.246], [8.628, 3.561, 19.629], [7.696, 5.124, 22.174], [3.1, 10.303, 19.28], [9.108, 10.373, 21.69], [1.009, 5.125, 23.695], [4.956, 4.94, 19.364], [9.882, 9.411, 19.306], [1.008, 1.623, 23.701], [6.265, 8.626, 23.7], [6.582, 10.373, 21.882], [5.108, 3.374, 23.272], [1.638, 7.89, 15.682], [9.163, 1.398, 15.918], [6.584, 6.876, 21.887], [5.116, 10.372, 23.272], [1.332, 10.375, 21.886], [3.858, 10.371, 21.691], [10.497, 7.566, 19.071], [9.108, 6.876, 21.688], [2.673, 6.784, 18.047], [2.451, 8.625, 22.174], [2.445, 1.625, 22.175], [2.731, 1.715, 20.004], [5.874, 7.549, 19.438], [1.335, 6.876, 21.88], [7.701, 5.221, 19.991], [10.359, 3.373, 23.274], [5.143, 6.467, 17.141], [7.7, 8.624, 22.175], [1.015, 8.623, 23.697], [0.35, 6.099, 16.646], [9.606, 3.928, 16.248], [3.743, 10.41, 16.405], [6.449, 1.852, 14.617], [8.491, 0.673, 16.839], [4.454, 7.972, 14.665], [9.836, 8.152, 15.957], [0.681, 10.394, 15.44], [10.271, 4.711, 13.749], [7.689, 5.537, 16.341], [7.11, 8.043, 19.14], [8.539, 6.793, 13.972], [7.321, 3.546, 18.037], [8.088, 8.844, 12.332], [0.47, 7.362, 16.085], [1.244, 2.974, 15.079], [7.62, 7.536, 17.938], [6.936, 8.897, 14.893], [3.562, 9.366, 17.243]]}, "structure_after_r2SCAN": {"cell_angstrom": [10.5, 10.5, 29.0], "elements": "Si O Si O O O O O O Si O O Si O O O Si O O O Si O O O Si O O O O O Si O Si Si Si Si Si Si O O O O O Si Si O O O Si O O Si O Si Si O O Si O Si O O O O Si O O O O O Si O O Hf O O O O O O O O Hf Hf O Hf O O Hf O O O O O O O O O Hf Hf Hf Hf Hf Hf Hf O Hf O O O O O Hf Hf Hf Hf O O O Hf O O O Hf O O O Hf O O O O O Hf Hf O O O O Hf O Hf O O Sr B Sr B O O Sr O O B O O Sr B O O O O", "tags": "001010011000010001111111000001010000111000110110110101100110010001101110211221221112112121212112221212111221111211212211222211222212122112121221111111111111111111", "positions_angstrom": [[4.132, 8.754, 6.0], [2.688, 8.373, 5.299], [1.674, 10.016, 11.712], [7.721, 10.191, 6.362], [1.019, 10.302, 13.097], [3.812, 10.216, 6.608], [1.936, 1.716, 6.119], [4.056, 2.895, 10.283], [4.655, 10.682, 15.269], [5.612, 3.394, 6.712], [0.353, 2.418, 8.209], [10.269, 0.332, 6.715], [8.254, 7.881, 8.536], [9.36, 2.789, 10.398], [8.756, 3.938, 7.971], [3.432, 5.638, 8.419], [9.342, 2.672, 8.802], [5.467, 10.144, 12.864], [3.143, 9.263, 11.901], [6.627, 3.414, 10.691], [4.651, 9.611, 11.516], [5.325, 5.496, 10.129], [8.046, 2.808, 12.732], [1.151, 6.561, 9.878], [0.407, 1.832, 6.67], [3.043, 1.366, 8.388], [9.001, 9.326, 8.519], [4.945, 4.82, 6.289], [0.233, 7.231, 5.62], [0.703, 9.002, 10.761], [9.237, 6.753, 6.059], [3.625, 7.585, 9.947], [8.638, 3.799, 6.344], [2.546, 6.866, 9.044], [3.883, 5.871, 6.864], [1.753, 7.31, 6.146], [0.042, 7.528, 10.597], [7.158, 4.021, 12.092], [4.653, 0.279, 10.371], [9.83, 2.774, 5.843], [2.514, 5.866, 5.968], [5.71, 3.415, 8.317], [0.095, 2.44, 12.661], [0.832, 3.6, 13.495], [7.04, 8.724, 6.143], [8.177, 5.27, 11.907], [2.143, 0.858, 10.799], [8.46, 1.379, 8.324], [5.337, 3.847, 9.832], [8.826, 0.51, 11.809], [4.424, 7.41, 6.889], [9.268, 5.947, 12.915], [5.634, 8.903, 5.338], [4.7, 6.814, 10.912], [9.248, 2.017, 11.861], [9.16, 6.843, 7.682], [8.917, 5.226, 5.631], [3.447, 1.37, 9.971], [8.875, 7.524, 10.067], [3.354, 1.25, 6.82], [6.888, 8.104, 7.664], [10.244, 6.928, 12.069], [7.098, 3.296, 6.047], [4.581, 2.198, 6.308], [8.854, 0.055, 7.474], [2.17, 4.108, 12.773], [5.938, 4.248, 13.1], [1.863, 7.658, 7.766], [4.114, 6.27, 12.269], [5.59, 8.233, 11.179], [5.268, 9.435, 14.384], [8.114, 7.74, 5.396], [8.778, 2.07, 23.46], [6.022, 1.99, 18.309], [7.404, 2.122, 19.786], [5.969, 2.068, 23.511], [8.779, 5.572, 23.458], [0.777, 10.632, 18.587], [1.039, 3.819, 21.699], [3.534, 9.069, 23.462], [2.641, 8.975, 19.857], [9.937, 4.566, 18.492], [3.348, 7.352, 15.976], [10.073, 10.817, 23.087], [7.608, 9.187, 19.748], [3.211, 3.963, 19.274], [3.529, 2.075, 23.456], [2.148, 5.676, 19.887], [7.406, 2.07, 21.988], [4.723, 0.625, 18.697], [3.57, 7.318, 21.502], [1.996, 4.287, 17.682], [8.785, 9.071, 23.461], [8.797, 10.449, 17.429], [3.18, 5.403, 15.214], [3.526, 5.572, 23.462], [5.968, 5.568, 23.512], [3.564, 3.826, 21.502], [3.904, 4.708, 13.521], [4.823, 7.319, 23.087], [7.882, 7.64, 15.768], [2.158, 5.57, 21.986], [6.372, 5.893, 17.967], [0.74, 6.154, 18.343], [3.741, 7.273, 19.437], [6.289, 3.82, 21.698], [10.076, 7.319, 23.083], [4.201, 3.044, 14.666], [6.904, 1.21, 16.739], [4.366, 3.153, 17.737], [2.834, 1.199, 16.503], [8.815, 3.818, 21.504], [2.929, 3.28, 16.177], [8.37, 3.942, 19.463], [7.406, 5.57, 21.987], [2.781, 10.768, 19.029], [8.818, 10.818, 21.503], [0.72, 5.57, 23.509], [4.68, 5.416, 19.177], [9.642, 9.666, 19.042], [0.719, 2.068, 23.515], [5.975, 9.071, 23.513], [6.292, 10.818, 21.695], [4.819, 3.82, 23.085], [1.479, 8.025, 15.328], [8.962, 1.597, 15.671], [6.294, 7.321, 21.701], [4.826, 10.818, 23.086], [1.042, 10.82, 21.699], [3.569, 10.816, 21.504], [10.306, 7.864, 18.774], [8.819, 7.321, 21.501], [2.518, 7.068, 17.818], [2.162, 9.07, 21.987], [2.155, 2.07, 21.988], [2.456, 2.132, 19.807], [5.589, 7.984, 19.165], [1.045, 7.321, 21.693], [7.46, 5.613, 19.804], [10.069, 3.818, 23.088], [5.079, 6.756, 16.755], [7.411, 9.07, 21.988], [0.726, 9.068, 23.51], [0.162, 6.317, 16.386], [9.43, 4.106, 16.103], [3.646, 10.596, 16.257], [6.338, 1.979, 14.428], [8.275, 0.915, 16.61], [4.306, 8.197, 14.399], [9.709, 8.408, 15.747], [0.585, 10.604, 15.39], [10.172, 4.817, 13.676], [7.61, 5.781, 16.26], [6.862, 8.417, 18.929], [8.432, 6.92, 13.878], [7.047, 3.871, 17.898], [8.035, 8.946, 12.311], [0.314, 7.564, 15.795], [1.148, 3.121, 15.03], [7.43, 7.851, 17.782], [6.813, 9.098, 14.761], [3.368, 9.453, 16.91]]}, "run_times": ["melt and quench of 2 cells with the learned potential PET-MAD, 64 runs (162 atoms): 2,868 to 6,389 s each on 4 vCPUs (AMD EPYC).", "r²SCAN relaxation, 128 runs (162 atoms): 114 to 1,656 s each on 16 vCPUs (AMD EPYC, Intel Xeon).", "HSE06 single point, 4 runs (162 atoms): 556 to 766 s each on 16 vCPUs (AMD EPYC, Intel Xeon)."]}